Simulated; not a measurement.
{"formula": "MnCr2Se3S", "space_group": "Cm", "property": "refractive index and optical absorption", "method": {"name": "r²SCAN by independent particles, moved to HSE06's gap, without excitons, local fields, phonons or spin–orbit coupling", "program": "dft", "known_error": "We have no test on magnets, and in our tests on 54 other crystals with direct gaps over 1.2 eV, it missed the refractive index measured below the gap by 3% on average."}, "notes": ["In a magnet one shift for all transitions is crude, and those within an ion's own shell, which colour many such crystals, are missing.", "HSE06 can open a false gap in a magnetic chalcogenide, pnictide or intermetallic compound of V, Cr, Fe, Co or Ni that is really a metal, or make a real gap far too wide: in one of our tests three times the measured one.", "The onsets share the error of HSE06's gap. In our tests on 44 magnetic insulators of 3d metals, HSE06 missed the measured gap, mostly an edge of absorption, by 0.7 eV on average, and was usually too wide.", "The remaining notes are on the crystal's structure and ground state.", "r²SCAN can choose the wrong magnetic order, or give one to a crystal that really has none."], "caution": "The crystal's structure or ground state is in some doubt; see the notes after the results.", "structure": {"cell": {"a": 13.469, "b": 3.651, "c": 6.307, "beta": 116.4}, "sites": [["Mn", "2a", 0, 0, 0], ["Cr", "2a", 0.2494, 0, 0.2541], ["Cr", "2a", 0.735, 0, 0.7711], ["Se", "2a", 0.3581, 0, 0.7086], ["Se", "2a", 0.6286, 0, 0.3158], ["Se", "2a", 0.865, 0, 0.2079], ["S", "2a", 0.1357, 0, 0.8337]], "relaxed_in": "r²SCAN", "starting_structure": "a calculated one from the Materials Project"}, "values": {"refractive_index_at_long_wavelengths": 3.2, "electronic_permittivity": 10.3, "refractive_index_at_589_nm": 4.26, "refractive_index_at_589_nm_by_polarisation": {"along b": 4.11, "at 51° from c": 4.31, "at 24° from a": 4.38}, "birefringence_at_long_wavelengths": 0.111, "birefringence_at_589_nm": 0.272, "abbe_number": null, "onset_of_direct_absorption_at_1_per_μm_eV": 1.61, "onset_above_band_gap_eV": 0.25, "onset_of_direct_absorption_at_10_per_μm_eV": 2.04, "direct_absorption_at_589_nm_per_μm": 13, "efficiency_of_an_ideal_solar_cell_0.5_μm_thick_by_direct_absorption_percent": 23.9}, "ground_state": {"method": "r²SCAN", "program": "dft", "energy_above_hull_meV_per_atom": 30, "magnetic_order": "antiferromagnetic"}, "notes_on_the_results": {"notes": ["Every transition is moved up by 0.65 eV, which makes the least direct gap 1.60 eV, as in HSE06. The band gap in HSE06 is 1.36 eV, and without phonons nothing is absorbed between the two.", "The transition across r²SCAN's least direct gap is weak: its Kane energy 2|p|²/m is 0.29 eV, as a mean over polarisations. The first transition at that point whose mean Kane energy is 1 eV or more lies 1.26 eV higher.", "Some polarisation reaches 1 per μm at 1.60 eV, and at 1.70 eV all of them do, a spread of 0.11 eV. The first polarisation lies along b and the last at 38° from c, 90° apart.", "Up to 9 eV, the mean ε₂, smoothed, has a peak of 12 at 2.9 eV.", "Light of 589 nm lies above the direct gap, so the index there is the real part of a complex one, which we haven't tested and which can change fast with the wavelength. The mean index doesn't rise from 656 nm to 486, where it is 3.99 and 3.79, so it has no Abbe number.", "Sunlight (AM1.5G) offers 34.3 mA/cm² above the band gap of 1.36 eV, of which a film 500 nm thick on a mirror, with no reflection at its front, absorbs 24.5 by direct transitions. With only the radiative loss of a perfect absorber with that gap, a film's efficiency would be 23.9%.", "The remaining notes are on the crystal's structure and ground state.", "Without a U, the gap in r²SCAN of a compound with moments on an open d shell can be several times too narrow."]}, "run_times": {"this_property": ["HSE06 single point with band energies (14 atoms, 30 k-points, bands at 8 k-points, spin-polarised): 95 s on 16 vCPUs (AMD EPYC).", "r²SCAN single point with independent-particle optics, 2 runs (14 atoms, 180 k-points, spin-polarised): 92 s (1 k-point for the optics, 50 empty bands) and 44 min (84 empty bands) on 16 vCPUs (AMD EPYC).", "Together these used 13 vCPU-hours."]}}